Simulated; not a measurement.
{"formula": "Ir6InB5", "space_group": "C2/m", "property": "Bader charges", "method": {"name": "r²SCAN, with Bader's analysis of the density", "program": "our DFT code", "known_error": "In our tests on over 100 crystals, our DFT code's and VASP's mean charges of an element differed by 0.01 e in the median, and by about 0.3 e at most, in perchlorates, where our DFT code's match a calculation with all the electrons."}, "notes": ["Sites are numbered by element in the order of the structure's list, and are given only where an element's atoms differ by 0.05 e or more.", "A Bader charge is not an oxidation state: in a salt it's usually smaller, and in an alloy it also counts how the atoms share the space.", "Our own script averages the atoms' charges, and gives any maximum of the density on a bond between two like atoms of a non-metal or metalloid to those atoms.", "Electrons between the atoms, as in an electride, count as an atom's unless the density has a maximum there.", "The values leave out spin–orbit coupling."], "values": {"mean_charges_e": {"Ir": -0.37, "In": 1.02, "B": 0.25}, "charges_of_unlike_sites_e": {"Ir1": -0.32, "Ir2": -0.4}, "mean_basin_volumes_Å3": {"Ir": 17.0, "In": 15.6, "B": 6.8}}, "structure": {"cell": {"a": 6.482, "b": 8.652, "c": 6.162, "beta": 118.88}, "sites": [["Ir", "4i", 0.3327, 0, 0.7344], ["Ir", "8j", 0.1389, 0.2843, 0.7516], ["In", "2a", 0, 0, 0], ["B", "2d", 0, 0.5, 0.5], ["B", "4g", 0, 0.3057, 0], ["B", "4h", 0, 0.104, 0.5]], "relaxed_in": "r²SCAN", "starting_structure": "a calculated one from the Alexandria database"}, "ground_state": {"method": "r²SCAN", "program": "our DFT code", "energy_above_hull_meV_per_atom": 82, "magnetic_order": "none"}, "run_times": {"this_property": ["Our DFT code, r²SCAN single point with Bader charges (12 atoms, 648 k-points): 16 s on 16 vCPUs (AMD EPYC)."]}}